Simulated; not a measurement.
{"formula": "EuYNi2Ge4", "space_group": "Amm2", "property": "Bader charges", "method": {"name": "r²SCAN, with Bader's analysis of the density", "program": "our DFT code", "known_error": "In our tests on over 100 crystals, our DFT code's and VASP's mean charges of an element differed by 0.01 e in the median, and by about 0.3 e at most, in perchlorates, where our DFT code's match a calculation with all the electrons."}, "notes": ["Sites are numbered by element in the order of the structure's list, and are given only where an element's atoms differ by 0.05 e or more.", "A Bader charge is not an oxidation state: in a salt it's usually smaller, and in an alloy it also counts how the atoms share the space.", "Our own script averages the atoms' charges, and gives any maximum of the density on a bond between two like atoms of a non-metal or metalloid to those atoms.", "Electrons between the atoms, as in an electride, count as an atom's unless the density has a maximum there.", "The remaining notes are on the crystal's structure and ground state.", "r²SCAN puts Eu's filled 4f levels too high, which narrows the gap of a compound of divalent Eu or closes it, and its volume can be 5% too small. It also binds trivalent Eu too weakly, by about 0.6 eV for each Eu atom beyond its usual error, in our test against measurement.", "r²SCAN can choose the wrong magnetic order in a metal."], "structure": {"cell": {"a": 4.125, "b": 4.193, "c": 16.782}, "sites": [["Eu", "2a", 0, 0, 0], ["Y", "2b", 0.5, 0, 0.2177], ["Ni", "2a", 0, 0, 0.7867], ["Ni", "2b", 0.5, 0, 0.4254], ["Ge", "2a", 0, 0, 0.3566], ["Ge", "2a", 0, 0, 0.651], ["Ge", "2b", 0.5, 0, 0.5648], ["Ge", "2b", 0.5, 0, 0.8563]], "relaxed_in": "r²SCAN", "starting_structure": "a calculated one from the Open Quantum Materials Database"}, "values": {"mean_charges_e": {"Eu": 1.34, "Y": 1.72, "Ni": -0.53, "Ge": -0.5}, "charges_of_unlike_sites_e": {"Ni1": -0.58, "Ni2": -0.47, "Ge1": -0.25, "Ge2": -0.8, "Ge3": -0.73, "Ge4": -0.24}, "mean_basin_volumes_Å3": {"Eu": 18.6, "Y": 15.9, "Ni": 14.5, "Ge": 20.4}}, "ground_state": {"method": "r²SCAN", "program": "our DFT code", "energy_above_hull_meV_per_atom": 0, "magnetic_order": "antiferromagnetic"}, "run_times": {"this_property": ["Our DFT code, r²SCAN single point with Bader charges (16 atoms, 288 k-points, spin-polarised): 5.0 min on 16 vCPUs (Intel Xeon)."]}}